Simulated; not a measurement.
{"formula": "TiSb", "space_group": "P6_3/mmc", "property": "phonon-limited electrical resistivity", "method": {"name": "An attempt at harmonic phonons and their coupling to each spin's electrons by linear response in PBEsol, without spin–orbit coupling", "program": "dft", "known_error": "It leaves out magnons and disorder of the spins, and in our tests it gave 0.24 to 0.79 times the measured resistivities of seven magnets that are ordered at 300 K, and Fe's current a polarisation of 21%, against 77% measured in a film (arXiv:2412.20531)."}, "notes": ["It's in PBEsol since we don't run r²SCAN's linear response on magnets."], "caution": "The crystal's structure or ground state is in some doubt; see the notes after the results.", "structure": {"cell": {"a": 4.048, "c": 6.216}, "sites": [["Ti", "2a", 0, 0, 0], ["Sb", "2c", "1/3", "2/3", 0.25]], "relaxed_in": "r²SCAN", "starting_structure": "a measured one from the Crystallography Open Database"}, "values": {"resistivity_300K_microohm_cm": null}, "ground_state": {"method": "r²SCAN", "program": "dft", "energy_above_hull_meV_per_atom": 0, "magnetic_order": "antiferromagnetic", "kind_of_order_is_decided_in_this_method": false}, "notes_on_the_results": {"notes": ["No value is given. PBEsol loses its moments, so the response would be of another state than the ground state's. Either state may be the real one.", "The remaining notes are on the crystal's structure and ground state.", "Only estimates put some other structures of this formula higher, so one may still be lower. They rest partly on a stored DFT result in the DFT code's r²SCAN+rVV10, shifted by a fit to the scale of the DFT code's r²SCAN, and partly on structures that a learned potential relaxed, and DFT didn't.", "The magnetic order is undecided, since the lowest states are too close to rank with confidence. DFT often gives a metal weak moments that the real one lacks, so this one's may not be real."]}, "run_times": {"this_property": ["PBEsol single point (8 atoms, 54 k-points, spin-polarised): 5 s on 4 vCPUs (AMD EPYC).", "PBEsol relaxation (8 atoms, 224 k-points, 5 steps): 15 s on 4 vCPUs (AMD EPYC).", "PBEsol single point, 2 runs (8 atoms, 540 k-points): 13 s and 18 s (spin-polarised) on 4 vCPUs (AMD EPYC).", "Together these used 3.4 vCPU-minutes."]}}